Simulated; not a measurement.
{"formula": "Sr2FeCrAsO3", "space_group": "P4/nmm", "property": "Raman spectrum", "method": {"name": "harmonic modes at Γ, from force constants by displacements in r²SCAN", "program": "The DFT code, with our own scripts for the modes and their symmetries", "known_error": "In our tests on 11 magnets with a gap, ten of them with a U, half of 62 measured Raman lines were met within 1.2%, and nine in ten within 3.8%."}, "notes": ["Only a few kinds of bond are examined in naming a mode's motion, so it may also stretch others.", "The magnetic order has less symmetry than the atoms, and the modes are averaged over its domains, so any splitting that it causes is left out.", "Scattering by magnons is left out.", "The remaining notes are on the crystal's structure and ground state.", "In square sheets of Fe in tetrahedra, r²SCAN gives moments that are too large, and often a gap. Real crystals with such sheets are mostly metals, with smaller moments or, as in FeSe and LiFeAs, no magnetic order.", "r²SCAN can choose the wrong magnetic order, or give one to a crystal that really has none."], "caution": "Some of these results are doubtful; see the notes after them.", "structure": {"origin_choice": 2, "cell": {"a": 3.931, "c": 15.805}, "sites": [["Sr", "2c", 0.25, 0.25, 0.1967], ["Sr", "2c", 0.25, 0.25, 0.415], ["Fe", "2a", 0.75, 0.25, 0], ["Cr", "2c", 0.25, 0.25, 0.6885], ["As", "2c", 0.25, 0.25, 0.9088], ["O", "2c", 0.25, 0.25, 0.5695], ["O", "4f", 0.75, 0.25, 0.2967]], "relaxed_in": "r²SCAN", "starting_structure": "a calculated one from the Materials Project"}, "values": {"lines_allowed_by_symmetry": 16, "strongest_line_cm-1": null, "strongest_line_percent_of_area": null, "strongest_line_efficiency_1e-9_per_cm_per_sr": null, "total_efficiency_1e-9_per_cm_per_sr": null, "lines": [{"frequency_cm-1": 64, "symmetry": "Eg", "kinetic_energy_and_motion": "Sr 61%, Cr 19%"}, {"frequency_cm-1": 109, "symmetry": "Eg", "kinetic_energy_and_motion": "Sr 82%"}, {"frequency_cm-1": 116, "symmetry": "A1g", "kinetic_energy_and_motion": "Sr 63%, O 15%"}, {"frequency_cm-1": 133, "symmetry": "Eg", "kinetic_energy_and_motion": "As 49%, Fe 28%"}, {"frequency_cm-1": 175, "symmetry": "Eg", "kinetic_energy_and_motion": "O 44%, Sr 33%, Cr 22%"}, {"frequency_cm-1": 186, "symmetry": "A1g", "kinetic_energy_and_motion": "As 74%"}, {"frequency_cm-1": 199, "symmetry": "A1g", "kinetic_energy_and_motion": "Sr 73%, Cr 22%"}, {"frequency_cm-1": 201, "symmetry": "B1g", "kinetic_energy_and_motion": "Fe 100%"}, {"frequency_cm-1": 218, "symmetry": "A1g", "kinetic_energy_and_motion": "Sr 51%, Cr 24%, As 19%"}, {"frequency_cm-1": 249, "symmetry": "Eg", "kinetic_energy_and_motion": "O 69%, Cr 23%"}, {"frequency_cm-1": 262, "symmetry": "Eg", "kinetic_energy_and_motion": "Fe 65%, As 34%"}, {"frequency_cm-1": 296, "symmetry": "B1g", "kinetic_energy_and_motion": "O 100%"}, {"frequency_cm-1": 379, "symmetry": "Eg", "kinetic_energy_and_motion": "O 74%, Cr 25%"}, {"frequency_cm-1": 442, "symmetry": "A1g", "kinetic_energy_and_motion": "O 87%"}, {"frequency_cm-1": 504, "symmetry": "Eg", "kinetic_energy_and_motion": "O 93%; stretches Cr–O"}, {"frequency_cm-1": 661, "symmetry": "A1g", "kinetic_energy_and_motion": "O 83%, Cr 17%; stretches Cr–O"}], "optical_modes_by_where_symmetry_allows_them": {"Raman": "6A1g + 2B1g + 8Eg", "infrared": "6A2u + 7Eu", "neither Raman nor infrared": "B2u"}}, "ground_state": {"method": "r²SCAN", "program": "dft", "energy_above_hull_meV_per_atom": 0, "magnetic_order": "antiferromagnetic"}, "notes_on_the_results": {"notes": ["In frozen waves, with the same functional and other k-points, the mode nearest to the one at 133 cm⁻¹ lies at 148, so that frequency is doubtful.", "In frozen waves, with the same functional and other k-points, the mode nearest to the one at 262 cm⁻¹ lies at 252, so that frequency is doubtful.", "The lines' areas aren't calculated. The DFT code gives a magnet's only in a GGA, and in PBEsol without a U this one has no gap, or almost none.", "A separate calculation of its harmonic spectrum, by frozen waves, found no imaginary mode at its own wavevectors.", "The remaining notes are on the crystal's structure and ground state.", "In its magnetic order, a distortion strains the crystal by up to 0.5%, which is averaged out in the structure that is given."]}, "run_times": {"this_property": ["r²SCAN finite-difference Γ-point phonons with their ground state (32 atoms, 100 k-points, spin-polarised): 1.8 h on 16 vCPUs (AMD EPYC).", "PBEsol single point (32 atoms, 18 k-points, spin-polarised): 30 s on 4 vCPUs (Intel Xeon).", "Together these used 28 vCPU-hours."]}}